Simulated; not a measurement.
{"formula": "C6H18Cl4P2Si", "space_group": "P2_1/c", "property": "orbital make-up of the electronic states", "method": {"name": "r²SCAN+rVV10, with Löwdin's projections of the states", "program": "our DFT code", "known_error": "In our tests on 61 crystals, our DFT code and VASP agreed within 0.05 eV on a centre and 1 point on a share nine times in ten, but another choice of orbitals often changes a share by 10 to 60% of itself, and typically moves a centre by 0.1 eV, or by 0.3 for an early metal's d and 0.7 for a metal's p."}, "notes": ["Our DFT code projects the states on free atoms' orbitals, made orthogonal by Löwdin's method, and our own script averages over energy, so counts and shares are approximate.", "A shell's centre is the mean energy of the middle 80% of its filled states, over all its element's atoms, and its marks are the means around their 10% and 90% points. Its count includes its share of the bonds, so a formally empty shell has one too.", "Energies are from the valence-band top, and states are counted down to −12 eV, or −17 for Si 3p, C 2p, P 3p and Cl 3p. A shell may have gaps between its marks, so its centre is a mean and needn't be a level. Weight in a distant band can pull a mark far out, and the centre too.", "The shares of the highest filled and the lowest empty state are means over any states that are degenerate with them. Those within 0.3 eV can differ, since a flatter band nearby can outweigh that state.", "The remaining notes are on the crystal's structure and ground state.", "In a crystal of molecules, the gap in r²SCAN+rVV10 was typically 35 to 45% narrower than by G₀W₀ in our tests."], "caution": "Some of these results are doubtful; see the notes after them.", "values": {"filled_shells": {"Si 3p": {"electrons_per_atom": 2.2, "centre_eV": null, "lower_mark_eV": null, "upper_mark_eV": -2.3}, "C 2p": {"electrons_per_atom": 3.6, "centre_eV": -4.08, "lower_mark_eV": null, "upper_mark_eV": -2.3}, "P 3p": {"electrons_per_atom": 2.8, "centre_eV": null, "lower_mark_eV": null, "upper_mark_eV": -0.3}, "H 1s": {"electrons_per_atom": 0.6, "centre_eV": -4.58, "lower_mark_eV": -9.6, "upper_mark_eV": -2.6}, "Cl 3p": {"electrons_per_atom": 5.5, "centre_eV": -1.35, "lower_mark_eV": -4.0, "upper_mark_eV": -0.2}}, "shares_within_0.3_eV_of_the_valence_band_top_percent": {"Cl 3p": 75, "P 3p": 13, "C 2p": 5, "H 1s": 2, "Si 3p": 1, "the rest": 4}, "shares_within_0.3_eV_of_the_conduction_band_bottom_percent": {"Cl 3p": 20, "P 3p": 15, "H 1s": 8, "C 2p": 2, "the rest": 55}, "shares_of_the_highest_filled_state_percent": {"Cl 3p": 98, "C 2p": 1, "P 3p": 1, "the rest": 1}, "shares_of_the_lowest_empty_state_percent": {"Cl 3p": 20, "P 3p": 14, "H 1s": 9, "C 2p": 2, "Si 3p": 1, "the rest": 55}}, "structure": {"cell": {"a": 6.467, "b": 8.185, "c": 12.97, "beta": 101.86}, "sites": [["Si", "2a", 0, 0, 0], ["C", "4e", -0.0018, 0.1367, 0.635], ["C", "4e", 0.3328, 0.1476, 0.2284], ["C", "4e", 0.3573, 0.1766, 0.5379], ["P", "4e", 0.1791, 0.2125, 0.1029], ["H", "4e", 0.0756, 0.6839, 0.8028], ["H", "4e", 0.0864, 0.0259, 0.6625], ["H", "4e", 0.1222, 0.6109, 0.935], ["H", "4e", 0.2302, 0.0786, 0.2695], ["H", "4e", 0.2728, 0.1417, 0.4594], ["H", "4e", 0.3943, 0.2546, 0.275], ["H", "4e", 0.4124, 0.0672, 0.5837], ["H", "4e", 0.4624, 0.0702, 0.216], ["H", "4e", 0.4903, 0.2541, 0.5303], ["Cl", "4e", 0.1845, 0.6928, 0.6039], ["Cl", "4e", 0.2344, 0.5036, 0.3961]], "relaxed_in": "r²SCAN+rVV10", "starting_structure": "a measured one from the Crystallography Open Database"}, "ground_state": {"method": "r²SCAN+rVV10", "program": "our DFT code", "energy_above_hull_meV_per_atom": 3, "magnetic_order": "none"}, "notes_on_the_results": {"notes": ["Part of Si 3p lies far down, among the s bands, which pull its lower mark down to −14.1 eV, and can pull its centre too, which comes out at −6.23 eV, so neither is given as a value.", "Part of P 3p lies far down, among the s bands, which pull its lower mark down to −12.0 eV, and can pull its centre too, which comes out at −4.37 eV, so neither is given as a value.", "Part of C 2p lies far down, among the s bands, which pull its lower mark down to −6.2 eV, so that isn't given as a value.", "The rest of the states lies in shells that aren't named, such as most elements' outer s, or in no orbital, as between the atoms. At the conduction-band bottom it is so large that the named shells are a poor description."]}, "run_times": {"this_property": ["Our DFT code, r²SCAN+rVV10 single point with density of states (62 atoms, 36 k-points, 315-point k-mesh for the density of states): 80 s on 16 vCPUs (AMD EPYC)."]}}